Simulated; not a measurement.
{"formula": "Sr2MgBiSb", "space_group": "Cmc2_1", "property": "Pockels effect", "method": {"name": "r²SCAN perturbation theory for χ⁽²⁾, the Raman tensors and the Born charges, and r²SCAN+rVV10 finite displacements for the vibrations at Γ, in a clamped cell at 0 K and at low optical frequency", "program": "The DFT code, with our own scripts for combining those by Veithen, Gonze and Ghosez's formula", "known_error": "In our tests on three crystals whose gaps in r²SCAN are under 1.5 eV, CdSe's r was 0.9 times the measured one, GaAs's 1.4 times, and CuCl's had the wrong sign."}, "notes": ["r is in Voigt's notation, with x, y and z along a, b and c. Symmetry gives the entries that aren't listed, and all change sign in the inverted crystal.", "Each largest value is over all polarisations of the light and directions of the field. The field's sense, which isn't given, is the one that makes r positive, and its parts' signs follow that.", "A field E changes the refractive index n by −n³rE/2.", "If spin–orbit coupling, which this response leaves out, makes the real gap narrower than r²SCAN's is without it, the electrons' response is probably larger, and if it closes or inverts the gap these values don't hold.", "The tests that give the known error had no compound of Bi.", "The remaining notes are on the crystal's structure and ground state.", "Without spin–orbit coupling, the gap in r²SCAN+rVV10 of a compound of Pb, Bi or Po can be far wider than the real one, as it is in PbTe and Bi₂Te₃.", "With spin–orbit coupling a gap in r²SCAN+rVV10 is usually too narrow, so it needn't be nearer the real one than the gap without."], "values": {"largest_r_pm_per_V": 1.38, "largest_n3r_pm_per_V": 35.9, "largest_n3r_over_the_permittivity_along_the_field_pm_per_V": 2.39, "of_the_largest_r": {"light_polarised": "along b", "field": "along c", "electrons_part_pm_per_V": 0.49, "ions_part_pm_per_V": 0.89, "clamped_permittivity_along_the_field": 15.0, "vibrations_that_give_most": [{"frequency_cm-1": 119, "part_pm_per_V": 0.93, "kinetic_energy": "74% on Sr and 23% on Sb"}, {"frequency_cm-1": 91, "part_pm_per_V": 0.91, "kinetic_energy": "47% on Bi, 28% on Sb and 23% on Sr"}, {"frequency_cm-1": 125, "part_pm_per_V": -0.63, "kinetic_energy": "48% on Sr and 47% on Sb"}]}, "r_pm_per_V": {"r23": 1.38, "r42": 0.79, "r51": -0.58, "r33": -0.56, "r13": -0.04}, "electrons_parts_pm_per_V": {"r23": 0.49, "r42": 0.47, "r51": -0.49, "r33": 0.68, "r13": -0.48}, "ions_parts_pm_per_V": {"r23": 0.89, "r42": 0.32, "r51": -0.09, "r33": -1.24, "r13": 0.44}, "refractive_indices_for_light_polarised": {"along a": 3.029, "along b": 2.966, "along c": 3.0}}, "structure": {"cell": {"a": 4.802, "b": 17.878, "c": 8.069}, "sites": [["Sr", "4a", 0, 0.0297, 0], ["Sr", "4a", 0, 0.2056, 0.3367], ["Mg", "4a", 0, 0.4046, 0.1571], ["Bi", "4a", 0, 0.4336, 0.7879], ["Sb", "4a", 0, 0.1708, 0.7431]], "relaxed_in": "r²SCAN+rVV10", "starting_structure": "a calculated one from the Open Quantum Materials Database"}, "ground_state": {"method": "r²SCAN+rVV10", "program": "dft", "energy_above_hull_meV_per_atom": 1, "magnetic_order": "none"}, "notes_on_the_results": {"notes": ["The electrons' response keeps r²SCAN's own gap, which is about 1.2 eV on its k-mesh, though a mesh can miss the band edges. The cell is clamped, as above its acoustic resonances, so the part that a piezoelectric strain adds is left out.", "The product n³r is largest for about the same light and field as r.", "The ratio of n³r to the clamped permittivity along the field is largest for about the same light and field as r."]}, "run_times": {"this_property": ["r²SCAN DFPT Raman tensors and χ⁽²⁾ with their ground state (10 atoms, 75 k-points, 726-point k-mesh for the density and further k-points of its own for the field's response): 19 min on 16 vCPUs (AMD EPYC).", "r²SCAN+rVV10 finite-difference Γ-point phonons with their ground state (10 atoms, 80 k-points): 92 s on 16 vCPUs (AMD EPYC).", "r²SCAN DFPT permittivity and Born charges with their ground state (10 atoms, 80 k-points, further k-points of its own for the field's response): 59 s on 16 vCPUs (AMD EPYC).", "Together these used 5.8 vCPU-hours."]}}